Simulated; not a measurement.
{"formula": "C8H11Cl3CuN4O3", "space_group": "P-1", "property": "effective masses", "method": {"name": "r²SCAN+rVV10 without spin–orbit coupling or phonons, as the bare bands' conductivity masses, averaged over each edge's carriers at 300 K", "program": "The DFT code and BoltzTraP2 26.3.1"}, "notes": ["A carrier's mass is the harmonic mean over directions.", "The distance to the next band is the least at one k-point, among the states within 0.1 eV of the edge.", "A density-of-states mass is that of one band with both spins which would hold as many carriers.", "The moments are held in their order, which a real crystal may have lost at 300 K. Another order, even of nearly the same energy, can halve or double a heavy mass.", "Values are capped at 50 mₑ. A heavier mass is only rough, and the interpolation's noise can make it far too light.", "Coordinates of k are in the reciprocal axes of the conventional cell.", "The remaining notes are on the crystal's structure and ground state.", "r²SCAN binds monovalent Cu in halides too weakly against divalent Cu and the metal, by 0.3 to 0.5 eV for each Cu atom in our tests against measurement. So it makes the real CuCl, CuBr and CuI unstable, and halides with less Cu too stable.", "Without a U, the gap in r²SCAN+rVV10 of a compound with moments on an open d shell can be several times too narrow.", "r²SCAN+rVV10 can choose the wrong magnetic order, or give one to a crystal that really has none."], "caution": "Some of these results are doubtful; see the notes after them.", "values": {"electron_mass_mₑ": "over 50", "electron_masses_by_direction_mₑ": {"at 6° from b": "over 50", "at 15° from c": "over 50", "at 9° from the normal to the bc plane": "over 50"}, "electron_density_of_states_mass_mₑ": 12, "effective_density_of_conduction_states_at_300_K_per_cm3": 1.1e+21, "conduction_bottom_at": "zone-boundary point k = (0.5, 0, −0.5)", "distance_to_the_next_conduction_band_of_its_spin_eV": 0.06, "distance_to_the_conduction_bottom_of_the_other_spin_eV": 0.84, "hole_mass_mₑ": 17, "hole_masses_by_direction_mₑ": {"along b": 6.3, "at 9° from c": "over 50", "at 7° from the normal to the bc plane": "over 50"}, "hole_density_of_states_mass_mₑ": 7.8, "effective_density_of_valence_states_at_300_K_per_cm3": 5.4e+20, "valence_top_at": "zone-boundary point k = (0, 0.5, −0.5)", "distance_to_the_next_valence_band_of_its_spin_eV": 0.01, "distance_to_the_valence_top_of_the_other_spin_eV": 0.19}, "structure": {"cell": {"a": 7.411, "b": 8.616, "c": 10.563, "alpha": 95.98, "beta": 100.21, "gamma": 101.67}, "sites": [["Cu", "2i", 0.0743, 0.4496, 0.3495], ["C", "2i", 0.1028, 0.1289, 0.3646], ["C", "2i", 0.3063, 0.032, 0.5262], ["C", "2i", 0.3124, 0.1415, 0.9306], ["C", "2i", 0.3299, 0.3083, 0.5263], ["C", "2i", 0.3981, 0.1852, 0.5798], ["C", "2i", 0.4114, 0.6808, 0.9489], ["C", "2i", 0.4303, 0.1066, 0.15], ["C", "2i", 0.4554, 0.274, 0.937], ["O", "2i", 0.0202, 0.8991, 0.7345], ["O", "2i", 0.0707, 0.7717, 0.0112], ["O", "2i", 0.4181, 0.0364, 0.2431], ["N", "2i", 0.163, 0.0067, 0.4236], ["N", "2i", 0.1871, 0.2821, 0.4259], ["N", "2i", 0.304, 0.0615, 0.0321], ["N", "2i", 0.4252, 0.7628, 0.8494], ["H", "2i", 0.0293, 0.2862, 0.061], ["H", "2i", 0.0487, 0.7208, 0.0869], ["H", "2i", 0.0998, 0.892, 0.3796], ["H", "2i", 0.1995, 0.9571, 0.025], ["H", "2i", 0.2028, 0.0928, 0.8449], ["H", "2i", 0.293, 0.5791, 0.9334], ["H", "2i", 0.3411, 0.9267, 0.5624], ["H", "2i", 0.333, 0.724, 0.761], ["H", "2i", 0.3903, 0.4324, 0.5679], ["H", "2i", 0.465, 0.3391, 0.8558], ["H", "2i", 0.5162, 0.2094, 0.6608], ["Cl", "2i", 0.0639, 0.3643, 0.7427], ["Cl", "2i", 0.1976, 0.6463, 0.5641], ["Cl", "2i", 0.2677, 0.4534, 0.2035]], "relaxed_in": "r²SCAN+rVV10", "starting_structure": "a measured one from the Crystallography Open Database"}, "ground_state": {"method": "r²SCAN+rVV10", "program": "dft", "energy_above_hull_meV_per_atom": 175, "magnetic_order": "ferromagnetic", "kind_of_order_is_decided_in_this_method": false}, "notes_on_the_results": {"notes": ["Electrons, whose edge lies at the zone-boundary point k = (0.5, 0, −0.5): 150 mₑ at 6° from b, 260 at 15° from c and 1300 at 9° from the normal to the bc plane, with a harmonic mean of 260. Their density-of-states mass, that of one band with both spins which would hold as many carriers as all their valleys do, is 12.1 mₑ. At the edge's own wavevector, the next band of its spin lies 0.09 eV higher. Among the states within 0.1 eV of the edge, that vertical distance falls to about 0.06 eV. The other spin's edge lies about 0.84 eV higher.", "Holes, whose edge lies at the zone-boundary point k = (0, 0.5, −0.5): 6.33 mₑ along b, 99 at 9° from c and 210 at 7° from the normal to the bc plane, with a harmonic mean of 17.3. Their density-of-states mass, that of one band with both spins which would hold as many carriers as all their valleys do, is 7.75 mₑ. At the edge's own wavevector, the next band of its spin lies 0.11 eV lower. Among the states within 0.1 eV of the edge, that vertical distance falls to about 0.01 eV. The other spin's edge lies about 0.19 eV lower.", "The gap of these bands, 1.39 eV, is well under HSE06's, 3.13, but HSE06 can overstate the gaps of such compounds, so either may be the nearer.", "The remaining notes are on the crystal's structure and ground state.", "The magnetic order is undecided, since the lowest states are too close to rank with confidence."], "on_the_method": {"known_error": "We have no test on magnets or on crystals of molecules or on bands as narrow as its electrons' and holes', whose masses depend strongly on the functional, and whose real carriers often hop as small polarons."}}, "run_times": {"this_property": ["r²SCAN+rVV10 single point with band energies, 5 runs (60 atoms, 90 k-points, spin-polarised): from 82 s (bands at 1 k-point) to 5.0 min (bands at 320 k-points) on 16 vCPUs (Intel Xeon), summing to 16 min.", "BoltzTraP2, band interpolation and Boltzmann transport (60 atoms, 7 bands, 184 irreducible k-points): 3 s on 4 vCPUs (AMD EPYC).", "Together these used 4.3 vCPU-hours."]}}